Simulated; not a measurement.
{"formula": "ZnP2O6", "space_group": "C2/c", "property": "point defect", "of": {"defect": "Mg on Zn's site"}, "method": {"name": "HSE06 supercell at one k-point, with the atoms held where r²SCAN left them after a search in PBEsol, and corrected for its size", "program": "VASP 6.6.1, with our DFT code for the band gap and the permittivities, and pydefect 0.10.1 for the correction"}, "notes": ["Charges from +2 to −2 were calculated, in a supercell of 72 atoms whose images lie 9.8 Å apart. There, at one mean-value k-point, away from Γ, VASP relaxed 15 defect structures with PBEsol, and then, with r²SCAN, the best at each charge that the defect held. A relaxation stops, often at its first step in the second functional, once it is predicted to gain under 4 meV more in the first or 8 meV in the second, and that gain is counted. One that runs out of steps may have up to 50 meV left. The size correction (after Kumagai and Oba) uses a static permittivity of 5.6 to 7.5 by axis.", "An electron that might trap itself beside it wasn't sought.", "The remaining notes are on the crystal's structure and ground state.", "The gap in r²SCAN is typically 20 to 30% too narrow, by our tests."], "caution": "Some of these results are doubtful; see the notes after them.", "values": {"stable_charges": null, "transition_levels": null}, "structure": {"cell": {"a": 9.752, "b": 8.874, "c": 4.982, "beta": 108.44}, "sites": [["Zn", "4e", 0, 0.117, 0.25], ["P", "8f", 0.2132, 0.4101, 0.241], ["O", "8f", 0.125, 0.0734, 0.6578], ["O", "8f", 0.148, 0.494, 0.4584], ["O", "8f", 0.1495, 0.2571, 0.191]], "relaxed_in": "r²SCAN", "starting_structure": "a measured one from the Crystallography Open Database"}, "ground_state": {"method": "r²SCAN", "program": "our DFT code", "energy_above_hull_meV_per_atom": 0, "magnetic_order": "none"}, "notes_on_the_results": {"notes": ["VASP then ran HSE06 on two of the defect's structures and on the perfect cell, with the atoms held. Those are the states that were stable in r²SCAN or might become so, and the hybrid hasn't tested any other charge. The valence-band top is the perfect cell's highest level, moved by r²SCAN's step from its k-point to the true top, and the gap of 7.1 eV is HSE06's by our DFT code.", "Its levels in HSE06 aren't settled, since the study in r²SCAN, with self-interaction taken out, traps a hole on it, and the hybrid binds it less than that study does, and by under 0.6 eV if at all, on a structure from that study.", "Counting from the valence-band top, the study from r²SCAN's energies, in the same gap, has (+1/0) at 0.77 eV. That study's energy at a charge of +1 isn't plain r²SCAN's, whose self-interaction tends to spread a carrier. The trapped hole's energy is taken from its orbital, as calculated in the same structure without that carrier. Not all of that study's levels are settled.", "These further numbers aren't settled. By HSE06's own states, at +1 and 0, (+1/0) lies 0.12 eV inside the valence band, and the charge is 0 throughout the gap."], "on_the_method": {"known_error": "This sort of defect wasn't checked systematically, but donors' levels deeper than 0.1 eV were 0.3 eV from measured ones on average, and anion vacancies' 0.5 eV."}}, "run_times": {"this_property": ["Our DFT code, r²SCAN single point (18 atoms, 48 k-points): 9 s on 4 vCPUs (AMD EPYC).", "Our DFT code, HSE06 single point with band energies (18 atoms, 30 k-points, bands at 3 k-points): 57 s on 16 vCPUs (AMD EPYC).", "Our DFT code, r²SCAN single point with band energies (18 atoms, 90 k-points, bands at 4 k-points): 16 s on 4 vCPUs (AMD EPYC).", "Our DFT code, r²SCAN DFPT Γ-point phonons, permittivity and Born charges with their ground state (18 atoms, 48 k-points, further k-points of its own for the field's response): 29 s on 16 vCPUs (AMD EPYC).", "pydefect, finite-size charge corrections, 19 runs: 2 to 4 s each on 4 vCPUs (AMD EPYC), summing to 44 s.", "Its runs, timed or not, include those on the perfect crystal, and the semilocal search for the defect's structures."]}}